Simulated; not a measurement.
{"formula": "BiNi2SnO6", "space_group": "R3", "property": "effective masses", "method": {"name": "r²SCAN+U without spin–orbit coupling or phonons, as the bare bands' conductivity masses, averaged over each edge's carriers at 300 K", "program": "The DFT code and BoltzTraP2 26.3.1"}, "notes": ["A carrier's mass is the harmonic mean over directions.", "The distance to the next band is the least at one k-point, among the states within 0.1 eV of the edge.", "The moments are held in their order, which a real crystal may have lost at 300 K. Another order, even of nearly the same energy, can halve or double a heavy mass.", "Values are capped at 50 mₑ. A heavier mass is only rough, and the interpolation's noise can make it far too light.", "These masses can depend strongly on the U, and with the same U two codes differed by a quarter in one of our tests. Real carriers in such a crystal may hop as small polarons, which are left out.", "The remaining notes are on the crystal's structure and ground state.", "In our tests on oxides of divalent Mn or Ni, the gap in r²SCAN with a U was mostly too narrow, by up to 1.8 eV.", "r²SCAN+U can choose the wrong magnetic order, or give one to a crystal that really has none."], "caution": "Some of these results are doubtful; see the notes after them.", "values": {"electron_mass_mₑ": 0.69, "electron_masses_by_direction_mₑ": {"in the ab plane": 0.73, "along c": 0.62}, "electron_density_of_states_mass_mₑ": 0.61, "effective_density_of_conduction_states_at_300_K_per_cm3": 1.2e+19, "distance_to_the_next_conduction_band_of_its_spin_eV": 2.95, "hole_mass_mₑ": 11, "hole_masses_by_direction_mₑ": {"in the ab plane": 7.6, "along c": "over 50"}, "hole_density_of_states_mass_mₑ": 21, "effective_density_of_valence_states_at_300_K_per_cm3": 2.5e+21, "distance_to_the_next_valence_band_of_its_spin_eV": 0.62}, "structure": {"cell": {"a": 5.344, "c": 14.21}, "sites": [["Bi", "3a", 0, 0, 0], ["Ni", "3a", 0, 0, 0.2099], ["Ni", "3a", 0, 0, 0.7147], ["Sn", "3a", 0, 0, 0.5077], ["O", "9b", 0.0272, 0.3552, 0.7819], ["O", "9b", 0.0644, 0.703, 0.2778]], "relaxed_in": "r²SCAN+U (U = 2.4 eV on Ni)", "starting_structure": "a calculated one from the Alexandria database"}, "ground_state": {"method": "r²SCAN+U", "program": "dft", "energy_above_hull_meV_per_atom": 66, "magnetic_order": "antiferromagnetic"}, "notes_on_the_results": {"notes": ["Holes: 7.58 mₑ in the ab plane and 200 along c, with a harmonic mean of 11.2. Their density-of-states mass, with all bands and valleys, is 21.3 mₑ. At the edge's own wavevector, the next band of its spin lies 0.82 eV lower. Among the states within 0.1 eV of the edge, that vertical distance falls to about 0.62 eV.", "The gap of these bands, 0.16 eV, is well under HSE06's, 0.77, but HSE06 can overstate the gaps of such compounds, so either may be the nearer.", "The real crystal may be a metal, without these band edges.", "The magnetic cell is twice as large as the crystal's primitive cell. That folds the bands, so the next band can be the same one, brought from another wavevector."], "on_the_method": {"known_error": "We have no test on magnets or on bands as narrow as its holes', whose masses depend strongly on the functional and the U, and whose real carriers often hop as small polarons."}}, "run_times": {"this_property": ["r²SCAN+U single point with band energies, 5 runs (20 atoms, 400 k-points, spin-polarised): from 35 s (bands at 48 k-points) to 2.0 min (bands at 320 k-points) on 16 vCPUs (AMD EPYC), summing to 6.4 min.", "BoltzTraP2, band interpolation and Boltzmann transport (20 atoms, 4 bands, 348 irreducible k-points): 4 s on 4 vCPUs (Intel Xeon).", "Together these used 1.7 vCPU-hours."]}}